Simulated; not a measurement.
{"film": "RuAl", "face": "RuAl(100)", "precursor": "Ru(Me-amd)2(CO)2", "co_reactants": ["Al(CH3)2Cl", "H2"], "abbreviations": {"HMe-amd": "N,N'-dimethylacetamidine, C4H10N2", "Me-amd": "N,N'-dimethylacetamidinate, C4H9N2"}, "about": "A calculated cycle of thermal atomic layer deposition (ALD), in growth on one face of the film itself, so it says nothing of nucleation on another material. Its values are calculated, and use a measurement only where they say so. The precursor and the process may never have been tried, and volatility wasn't calculated. * marks an adsorbed species, (g) a gas and (s) a solid. Formulas show which atoms are joined, and no multiple bonds.", "caveat": "In rev-vdW-DF2's tests of this slab with Cl, CO and an adatom, a finer k-mesh than the energies' moved an energy of adsorption by up to 0.02 eV (0.9%), a wider cell (where the site was the same) by 0.02 eV (0.9%), and more held layers by 0.02 eV (1.2%), where the percentages are of those energies' mean size.", "series": ["Thermal ALD on RuAl(100) with Al(CH3)2Cl and then H2, in which the metal's precursor changes", "Thermal ALD on RuAl(100) from Ru(Me-amd)2(CO)2, in which the co-reactant changes", "Thermal ALD from Ru(Me-amd)2(CO)2 and Al(CH3)2Cl and then H2, in which the film or its face changes"], "conditions": "Ru(Me-amd)2(CO)2 at 10 Pa for 2 s, then Al(CH3)2Cl at 100 Pa for 10 s, then H2 at 100 Pa for 10 s, each followed by 5 s in vacuum. Single Al(CH3)2Cl units are in equilibrium with larger molecules, which are taken to land as such units with no barrier.", "method": {"slab": "The slab was cut from the crystal at rev-vdW-DF2's lattice (a = 2.993 Å), and is 8.8 Å thick, with its lowest 57% of atoms held and Al outermost. In rev-vdW-DF2 it had the lowest surface energy of 8 endings of 5 low-index faces that aren't polar, each in its smallest cell, at chemical potentials midway between those of the film's equilibria with its two neighbouring solids.", "dft": "Plane-wave PAW DFT in our DFT code. Each adsorbed fragment and each step was calculated alone on a slab about 11 to 14 Å wide. Learned potentials proposed poses and paths, and rev-vdW-DF2 gave the structures and the adsorbates' harmonic vibrations. r²SCAN+rVV10, optB88-vdW and RPBE are single points on those. optB88-vdW is close kin to rev-vdW-DF2, so their agreement shows little. RPBE has no dispersion, and can leave a molecule unbound on those structures, which acts as a false barrier to its landing, so its kinetics means little for bulky precursors.", "network": "The steps were listed by rule: the loss of each ligand, the scissions of small fragments, chosen transfers of H and of ligands, and the ways to volatile products. A step outside that list may be faster. A metal complex or silane that any of our cycles doses is taken only in the pose in which it lands, even where a step makes it on the face. Some have a form that is lower by 0.2 to about 2 eV, so such a step can be far too slow. A larger ligand breaks down only by the one or two routes that a rough search with the learned potential PET-MAD found easiest, and takes H in one order. That choice matters: for one Ru precursor, adding other cycles' carbon fragments cut the growth 7 to 600 times, and the precursor's own deposition thousands of times. The co-reactant by itself runs on all this cycle's steps, which depend on the precursor's ligands, so its own deposit, and whether growth counts as self-limited, can differ greatly between cycles on one face.", "rates": "Harmonic transition-state theory, on the adsorbates' own modes less a saddle's lowest, with those under 50 cm⁻¹ raised to that, and ideal gases with their full entropy. There's no tunnelling, and equivalent paths count once. Diffusion and a molecule's landing in its adsorbed state are assumed to have no barrier. An atom joins or leaves a solid, with no barrier, as a bare adatom. On a flat face a lone one usually lies well above the solid, so the last ligand may leave more easily at a real step or island. A metal atom can also do so with one of the face's O, as at a kink, and in a further run with one halogen. Either can give etching, which may or may not be real. Where DFT's layers of a compound film's own elements, or of Al or Zn, gather into islands, atoms also pass straight between those and the solids, which can speed etching as well as growth, though a step's values are a lone adatom's. Other atoms first have to leave theirs.", "simulation": "Our own mean-field rate equations, with 15 sites a nm² and nothing fitted to measurements, ran from the clean face for up to 100 cycles. Residues can go on building up for thousands, so even a growth that isn't marked as still changing may later fall, or stop. By-products never return, one with a metal, Si or B but no C or H leaves no faster than its vapour pressure in that functional allows (where it isn't also a reactant, and the calculated solids and 100 Pa of O2 can make it up; RPBE's is often many powers of ten above the others', and can give false etching), and the face keeps its structure. In a cycle, residues stay on top and block the face, and a solid that their chemical potentials favour is only noted. The precursor was also run by itself, on the steps that all its cycles on this face share, and once more with its metal's carbides, nitrides, oxides and phosphides free to grow and one atomic layer of the film within reach. Any carbon of its own can also become graphite, with no barrier, in a third such run, and in no other. In those three its own O, and its N except on a nitride, are crowded as its other fragments are. No other solid has a surface of its own, so the model can miss the growth of an oxide that ends a real window. The cycles ended sooner only where they repeated exactly, or were very slow to integrate. Any others are marked as still changing if their deposit varied by over 5% plus 0.005 atoms a nm² in the last 30, unless they swing. A swing's mean can depend on the time steps. The metal and each calculated compound of the film's two elements can grow, with no barrier to nucleation or to mixing, though a bare metal atom reaches a compound only through its pure solid, and one atomic layer of the earlier film can react in each cycle, or in the whole of a reactant's run by itself. Many windows rest on that depth. Bare foreign adatoms that are under 1e-20 a site name no solid, unless the face also holds islands of them, or bare carbon chains. A gas whose solids weren't calculated is assumed to have another halide's vapour pressure: RuCl3 takes RuI3's. In rev-vdW-DF2 at 300 °C, 37 pairs of one metal's like chlorides, bromides and iodides, of which at least one was under 100 Pa, differed by a mean 0.8 powers of ten (6% of the free energy of vaporisation), and Mo's and Rh's fluorides by up to 4.", "crowding": "A fragment's binding weakens as in DFT's layers of it, or of one with the same two or more atoms other than H, and steeply beyond the densest, which a small cell can make too sharp for a large ligand. Any other, and NH3, is raised by the layer's spreading pressure times its van der Waals footprint, and if it's volatile by at most its binding. Any attraction in DFT's layers is left out, unless single atoms gather into islands. A gas with a calculated vapour pressure counts as volatile above 1e-4 Pa, a sharp switch that can itself start or stop the growth. Only this cycle's own layers lend their curves, so another cycle on this face may crowd the same fragment differently. A molecule that may lie on top of the layer takes almost no room, so one that evaporates slowly can pile up past a layer. A metal complex's saddle is raised as its reactants are, and any other by the mean of its two sides. There are no hydrogen bonds between unlike species, so NH3 and H2O are hindered too much. In 5678 of our rev-vdW-DF2 calculations of a fragment or a saddle in a layer of another, made after this rule was chosen, the mean rise was 0.52 eV, and 0.80 eV by this rule, whose mean error was 0.50 eV (77% of the rises' mean size). 40% of those layers were of O, CO, Cl or F, and 75% on pure metals. A full layer can jam, since a step's products need their whole size in it, which can give a false lack of growth. Growth can be very sensitive to those sizes: making one residue 7% smaller cut one cycle's a hundredfold, and giving fragments that differ only in H their own sizes, in place of one, moved some onsets by over 200 K, in several functionals alike. The model also assumes that H crowds only H, that bare metal atoms crowd only each other, that a co-reactant's own O, N, halogen, Si, B, Al or Zn species crowd only each other (but for O beside a halide or oxide precursor), and that all the rest crowd each other. In DFT's layers those groups do crowd each other. The assumption stands in for a real layer's defects and for reactions on top of it, so the groups' amounts can add up to more than a real face holds. One further run has a single group. Where a layer was calculated in two cells, and its lone fragment binds more strongly in the wider one than in the narrower, that gain is left out, as is any smaller repulsion."}, "checks_against_measurements": ["This model missed our pass mark against published processes (70% of each outcome right, and temperatures within 50 K, better than guessing their median and 75% in order). So did an earlier version, whose cases guided its changes. It ran at its own doses, on flat faces, and is fitted to no case, but wasn't built blind to any. Growth counted, self-limited or not, at any temperature that the paper tried, unless one foreign solid stayed favoured. The figures are rev-vdW-DF2's. Its new cases are too few for a pass. Of 6 processes that grew the metal, it grew it in 3, but all of those are just old cases with one more dose. In 6 that grew an oxide or a nitride, it grew no metal, but nothing else either. For 7 precursors, its temperatures of decomposition were a mean 219 K from the published ones (42% of the absolute temperature; +162 K with its sign), or 120 K (23%; +40 K) if their carbon can become graphite, against 85 K for guessing their median. Many of the published ones are only upper bounds, and one is disputed. On the old cases, which are no test of the changes, it grew the metal in 19 of the 24 that did (RPBE in 4, and rev-vdW-DF2 in 2 if every adsorbate crowds every other), and wrongly in 3 of the 11 that didn't. It was off by 78 K (16%; +58 K) in 18 lowest reported temperatures of growth, against 47 K for guessing, and by 267 K (50%; +255 K) in 8 of decomposition, or 126 K (24%; +37 K) with graphite, against 86 K. Temperatures outside 50 to 650 °C count as those ends, and without graphite 9 of the 15 precursors didn't decompose below 650 °C. Most of the processes that grew the metal burn the ligands of Ru, Rh or Ir, and none confirms the model's growth from a chloride, or of a silicide or an aluminide.", "Against the tabulated enthalpies of 26 whole reactions of 12 precursors (halides, carbonyls and RuO₄), for each molecule of precursor, the mean absolute error was 1.57 eV (47% of the mean size) in rev-vdW-DF2, 1.59 (47%) in r²SCAN+rVV10, 1.94 (57%) in optB88-vdW and 1.76 (52%) in RPBE. Every one was too far uphill in every method, so the methods' spread doesn't show this error. VASP repeated three of them in all but RPBE, and was a further 0.05 to 0.36 eV uphill (2% to 13% of the error). In rev-vdW-DF2, 93 differences between them of over 0.3 eV (5.1 on average) were 15% off, and 95% had the right sign. So rev-vdW-DF2 missed our pass mark (0.5 eV and 15%). For 3 that burn two precursors' ligands, the mean absolute error was 5.53 eV (8.9% of the mean size) in rev-vdW-DF2, 4.46 (7.1%) in r²SCAN+rVV10, 5.67 (9.1%) in optB88-vdW and 4.88 (7.8%) in RPBE. So rev-vdW-DF2 missed our pass mark (the same).", "Against 15 barriers of small molecules on Ru, Rh, Ir and NiAl, derived from measurements (three are those of functionals that match molecular beams, one of them RPBE), the mean absolute error was 0.41 eV (46% of the mean size) in rev-vdW-DF2, 0.50 (55%) in r²SCAN+rVV10, 0.35 (39%) in optB88-vdW and 0.16 (18%) in RPBE. On average rev-vdW-DF2 put the 7 from the gas 0.56 eV (77%) too low, the 5 splittings on the surface 0.29 eV (31%) too low and the 3 recombinations 0.28 eV (22%) too high. In rev-vdW-DF2, 29 differences between them of over 0.2 eV (0.87 on average) were 58% off, and 86% had the right sign. So rev-vdW-DF2 missed our pass mark (0.2 eV and 25%, with differences under 50% off and 85% right in sign). RPBE met it. Trends between faces are barely tested. No measured case had a halogen, a precursor or a large ligand, or was on Mo or a silicide.", "Against 9 binding energies of H, O and small molecules on Ru, Rh and Ir, derived from measurements, the mean absolute error was 0.33 eV (29% of the mean size) in rev-vdW-DF2, 0.49 (43%) in r²SCAN+rVV10, 0.33 (29%) in optB88-vdW and 0.29 (25%) in RPBE. In rev-vdW-DF2, all of them were too strong. RPBE's error is mostly that of NH₃ and two alkanes, which it binds too weakly or not at all. In rev-vdW-DF2, 7 differences between them of over 0.2 eV (0.61 on average) were 25% off, and 100% had the right sign. So rev-vdW-DF2 missed our pass mark (0.2 eV and 25%, with differences under 50% off and 85% right in sign). Trends between faces are barely tested. No measured case had a halogen, a precursor or a large ligand, or was on Mo or a compound."], "this_network": {"fragments": 110, "steps": {"with a saddle": 171, "with no saddle on their lowest proposed path": 4, "with an estimated top": 2, "dropped, since a fragment of theirs falls apart by itself": 1, "left out for want of a value": 1}, "layers": 22, "left_out": ["Ru(Me-amd)2(CO)2* + H* → Ru(Me-amd)(CO)2* + HMe-amd*"]}, "how_steps_are_given": "Each functional's list is the reaction energy and the barrier (electronic, in eV), and log10 of the rate constant per second at 200, 300 and 400 °C. All are for the bare face, and count from reactants that lie apart, so crowding changes them. A rate is the constant times each reactant's coverage, and a landing's is for one site at its dose's pressure. The bonds and the prefactor are rev-vdW-DF2's, and the prefactor goes with the electronic barrier at 300 °C. The lists of fastest steps rank only scissions, chosen transfers and desorption, and not additions or most other reverse steps, which may be faster.", "cycle": {"simulation": "rev-vdW-DF2's at 400 °C", "outcome": "self-limited growth, off the film's composition, with solid C favoured", "its last cycle's balance for each Ru atom, to two figures, without traces but with side reactions, which an endless supply of gas can make huge": "Ru(Me-amd)2(CO)2(g) + 14 [Al(CH3)2Cl]2(g) + 48000 Al(CH3)2Cl(g) + 0.74 H2(g) → 0.059 Ru4Al13(s) + 0.75 RuAl2(s) + 0.014 RuAl6(s) + 24000 Al(CH3)3(g) + 1.9 AlH(CH3)2(g) + 24000 Al(CH3)Cl2(g) + 0.5 AlCl3(g) + 24 AlCl(g) + 1.7 CH3CHNCH3(g) + 0.22 C2H4(g) + 0.53 CH2NH(g) + 0.95 C2H2(g) + 0.54 HCN(g) + 2 CO(g) + 0.19 N2(g) + 56 CH3(g) + 0.8 NH3(g)", "route": "One closed route along that cycle's net flows, for one unit of RuAl2. Others run beside it, so its net reaction needn't be the balance. On balance this route takes up no H2.", "net": {"reaction": "Ru(Me-amd)2(CO)2(g) + 2 [Al(CH3)2Cl]2(g) → RuAl2(s) + 2 Al(CH3)Cl2(g) + 2 CH3CHNCH3(g) + CH2NH(g) + HCN(g) + 2 CO(g) + 6 CH3(g)", "electronic energy, and free energy at 200, 300 and 400 °C with each gas at 1 bar, in eV": {"rev-vdW-DF2": [16.51, 7.62, 5.99, 4.39], "r²SCAN+rVV10": [15.98, 7.09, 5.46, 3.86], "optB88-vdW": [16.6, 7.7, 6.08, 4.47], "RPBE": [13.66, 4.76, 3.14, 1.54]}, "agreement": "The functionals agree on the sign at 300 °C, where they differ by up to 2.94 eV, or 57% of its mean size.", "by_other_methods": {"about": "Enthalpy at 298 K, partly from measurement. The gases and the solid's free atoms are in each method, in Gaussians, with rev-vdW-DF2's vibrations. The atoms condense by their elements' measured enthalpies of sublimation (CRC Handbook, 2000), and a compound forms from its elements in rev-vdW-DF2. It has no spin–orbit coupling, whose lowering of a heavy atom would put deposition further downhill. No rate or simulation uses it. Against the tabulated enthalpies of 12 reductions of gaseous halides and oxides by H₂, the mean absolute error was 0.46 eV (20% of the mean size) in ωB97M-V, 0.55 (23%) in ωB97M(2) and 0.35 (15%) in CCSD(T). So ωB97M-V missed our pass mark (0.5 eV and 15%). On the 26 reactions by which the slabs' methods were checked, the mean absolute error was 0.72 eV (21% of the mean size) in ωB97M-V, 0.85 (25%) in ωB97M(2) and 0.32 (9.4%) in CCSD(T). On the 3 that burn ligands, the mean absolute error was 1.68 eV (2.7% of the mean size) in ωB97M-V, 1.68 (2.7%) in ωB97M(2) and 0.32 (2.1%) in CCSD(T) (on the 1 that gave a value). No scored case had Rh or Ir.", "enthalpy_at_25_°C_eV": {"CCSD(T)": 14.47, "ωB97M-V": 14.72, "ωB97M(2)": 15.34}}}, "doses": [{"dose": "Ru(Me-amd)2(CO)2", "sum": "Ru(Me-amd)2(CO)2(g) → Ru(CO)* + 2 CH3CHNCH3(g) + CH2NH(g) + HCN(g) + CO(g)", "steps": [{"step": "Ru(Me-amd)2(CO)2(g) → Ru(Me-amd)2(CO)2*", "rev-vdW-DF2": [-2.19, 0.0, 3.6, 3.6, 3.6], "r²SCAN+rVV10": [-2.23, 0.0, 3.6, 3.6, 3.6], "optB88-vdW": [-2.43, 0.0, 3.6, 3.6, 3.6], "RPBE": [-0.07, 0.0, -4.8, -4.8, -4.8]}, {"step": "Ru(Me-amd)2(CO)2* → Ru(Me-amd)2(CO)* + CO*", "note": "Its top is the highest of several saddles.", "rev-vdW-DF2": [-2.17, 0.93, 3.4, 5.1, 6.4], "r²SCAN+rVV10": [-2.27, 0.84, 4.5, 6.0, 7.1], "optB88-vdW": [-2.14, 0.99, 2.8, 4.6, 5.9], "RPBE": [-1.94, 1.03, 2.4, 4.3, 5.7], "bonds_at_the_saddle": "Ru–C 2.81 Å", "log10_prefactor": 13.3}, {"step": "Ru(Me-amd)2(CO)* → Ru(Me-amd)(CO)* + Me-amd*", "rev-vdW-DF2": [-0.76, 0.39, 9.6, 10.3, 10.8], "r²SCAN+rVV10": [-0.59, 0.56, 7.8, 8.8, 9.5], "optB88-vdW": [-0.8, 0.35, 10.1, 10.7, 11.1], "RPBE": [-1.14, 0.26, 11.0, 11.5, 11.8], "bonds_at_the_saddle": "Ru–N 2.96 Å", "log10_prefactor": 13.7}, {"step": "Ru(Me-amd)(CO)* → Ru(CO)* + Me-amd*", "rev-vdW-DF2": [0.06, 0.8, 4.7, 6.2, 7.3], "r²SCAN+rVV10": [0.27, 0.83, 4.4, 6.0, 7.1], "optB88-vdW": [0.0, 0.72, 5.6, 7.0, 7.9], "RPBE": [-0.52, 0.55, 7.3, 8.4, 9.2], "bonds_at_the_saddle": "Ru–N 3.81 Å", "log10_prefactor": 13.3}, {"step": "Me-amd* → CH3CNCH3* + CH3N*", "times": "2", "rev-vdW-DF2": [0.78, 1.19, 0.7, 2.8, 4.2], "r²SCAN+rVV10": [0.95, 1.43, -1.8, 0.7, 2.4], "optB88-vdW": [0.7, 1.1, 1.7, 3.6, 4.9], "RPBE": [0.81, 1.4, -1.6, 0.9, 2.6], "bonds_at_the_saddle": "N–C 2.00 Å", "log10_prefactor": 13.2}, {"step": "CH3N* → CH2N* + H*", "rev-vdW-DF2": [0.3, 0.55, 8.1, 8.9, 9.5], "r²SCAN+rVV10": [0.51, 0.72, 6.4, 7.5, 8.3], "optB88-vdW": [0.21, 0.51, 8.6, 9.3, 9.8], "RPBE": [0.07, 0.45, 9.1, 9.8, 10.2], "bonds_at_the_saddle": "C–H 1.69 Å", "log10_prefactor": 13.8}, {"step": "CH2N* → HCN* + H*", "rev-vdW-DF2": [0.33, -3.7, -0.8, 1.2], "r²SCAN+rVV10": [0.33, 1.78, -4.4, -1.4, 0.7], "optB88-vdW": [0.36, 1.83, -4.9, -1.8, 0.3], "RPBE": [0.64, 2.04, -7.2, -3.7, -1.2], "bonds_at_the_saddle": "C–H 1.55 Å", "log10_prefactor": 14.2}, {"step": "HCN* → HCN(g)", "rev-vdW-DF2": [1.54, 1.54, 1.4, 4.2, 6.1], "r²SCAN+rVV10": [1.64, 1.64, 0.3, 3.3, 5.4], "optB88-vdW": [1.5, 1.5, 1.8, 4.5, 6.4], "RPBE": [0.8, 0.8, 9.3, 10.7, 11.7], "log10_prefactor": 17.7}, {"step": "CO* → CO(g)", "rev-vdW-DF2": [0.86, 0.86, 6.8, 8.2, 9.2], "r²SCAN+rVV10": [0.86, 0.86, 6.7, 8.2, 9.1], "optB88-vdW": [0.88, 0.88, 6.6, 8.0, 9.0], "RPBE": [0.59, 0.59, 9.6, 10.5, 11.1], "log10_prefactor": 15.7}, {"step": "CH3CNCH3* + H* → CH3CHNCH3*", "times": "2", "rev-vdW-DF2": [0.0, 0.44, 7.7, 8.5, 9.0], "r²SCAN+rVV10": [-0.06, 0.42, 7.9, 8.6, 9.2], "optB88-vdW": [0.06, 0.49, 7.1, 8.0, 8.6], "RPBE": [0.21, 0.56, 6.4, 7.4, 8.1], "bonds_at_the_saddle": "C–H 1.59 Å", "log10_prefactor": 12.3}, {"step": "CH3CHNCH3* → CH3CHNCH3(g)", "times": "2", "rev-vdW-DF2": [1.43, 1.43, 3.4, 5.9, 7.7], "r²SCAN+rVV10": [4.4, 6.8, 8.4], "optB88-vdW": [1.54, 1.54, 2.2, 5.0, 6.9], "RPBE": [0.52, 0.52, 13.0, 13.1, 13.1], "log10_prefactor": 18.5}, {"step": "CH3N* + H* → CH3NH*", "rev-vdW-DF2": [-0.61, 0.78, 5.7, 7.2, 8.2], "r²SCAN+rVV10": [-0.77, 0.7, 6.6, 7.9, 8.8], "optB88-vdW": [-0.54, 0.9, 4.5, 6.1, 7.3], "RPBE": [-0.75, 0.71, 6.5, 7.8, 8.7], "bonds_at_the_saddle": "N–H 1.50 Å", "log10_prefactor": 14.1}, {"step": "CH3NH* → CH2NH* + H*", "rev-vdW-DF2": [0.62, 0.3, 2.6, 4.1], "r²SCAN+rVV10": [0.87, 1.46, -1.0, 1.4, 3.2], "optB88-vdW": [0.53, 1.32, 0.5, 2.7, 4.2], "RPBE": [0.66, 1.35, 0.2, 2.4, 4.0], "bonds_at_the_saddle": "C–H 1.92 Å", "log10_prefactor": 14.3}, {"step": "CH2NH* → CH2NH(g)", "rev-vdW-DF2": [1.74, 1.74, -0.4, 2.7, 4.9], "r²SCAN+rVV10": [1.69, 1.69, 0.2, 3.2, 5.3], "optB88-vdW": [1.82, 1.82, -1.2, 2.1, 4.4], "RPBE": [1.18, 1.18, 5.6, 7.7, 9.1], "log10_prefactor": 18.1}]}, {"dose": "Al(CH3)2Cl", "sum": "2 [Al(CH3)2Cl]2(g) + 8/13 Ru(CO)* → 2/13 Ru4Al13(s) + 2 Al(CH3)Cl2(g) + 8/13 CO(g) + 6 CH3(g)", "steps": [{"step": "[Al(CH3)2Cl]2(g) → 2 Al(CH3)2Cl*", "times": "2", "rev-vdW-DF2": [-2.27, 0.0, 4.4, 2.6, 1.0], "r²SCAN+rVV10": [-2.47, 0.0, 4.7, 3.8, 2.2], "optB88-vdW": [-2.25, 0.0, 4.5, 3.0, 1.4], "RPBE": [-0.83, 0.0, 1.1, -0.5, -2.0]}, {"step": "Al(CH3)2Cl* → Al(CH3)2* + Cl*", "times": "2", "rev-vdW-DF2": [0.54, 0.54, 7.4, 8.4, 9.1], "r²SCAN+rVV10": [0.68, 0.68, 6.0, 7.2, 8.1], "optB88-vdW": [0.52, 0.52, 7.7, 8.7, 9.3], "RPBE": [0.38, 0.46, 8.2, 9.1, 9.7], "bonds_at_the_saddle": "Al–Cl 3.73 Å", "log10_prefactor": 13.2}, {"step": "Al(CH3)2Cl* → Al(CH3)Cl* + CH3*", "times": "2", "rev-vdW-DF2": [0.43, 0.88, 3.9, 5.6, 6.7], "r²SCAN+rVV10": [0.64, 1.2, 0.5, 2.7, 4.3], "optB88-vdW": [0.36, 0.81, 4.7, 6.2, 7.2], "RPBE": [0.23, 0.79, 4.9, 6.4, 7.4], "bonds_at_the_saddle": "Al–C 3.41 Å", "log10_prefactor": 13.3}, {"step": "Al(CH3)2* → Al(CH3)* + CH3*", "times": "2", "rev-vdW-DF2": [0.34, 0.6, 6.4, 7.4, 8.2], "r²SCAN+rVV10": [0.66, 0.93, 2.8, 4.5, 5.7], "optB88-vdW": [0.33, 0.55, 6.9, 7.9, 8.6], "RPBE": [0.27, 0.68, 5.5, 6.7, 7.6], "bonds_at_the_saddle": "Al–C 3.56 Å", "log10_prefactor": 12.7}, {"step": "Al(CH3)Cl* + Cl* → Al(CH3)Cl2*", "times": "2", "rev-vdW-DF2": [-0.48, 0.04, 11.6, 11.7, 11.8], "r²SCAN+rVV10": [-0.62, 0.04, 11.6, 11.7, 11.8], "optB88-vdW": [-0.45, 0.04, 11.6, 11.7, 11.8], "RPBE": [-0.32, 0.13, 10.7, 11.0, 11.1], "bonds_at_the_saddle": "Al–Cl 3.89 Å", "log10_prefactor": 12.1}, {"step": "Al(CH3)Cl2* → Al(CH3)Cl2(g)", "times": "2", "rev-vdW-DF2": [2.19, 2.19, -4.9, -1.0, 1.8], "r²SCAN+rVV10": [2.31, 2.31, -6.1, -2.0, 0.9], "optB88-vdW": [2.25, 2.25, -5.4, -1.4, 1.4], "RPBE": [1.35, 1.35, 4.1, 6.5, 8.1], "log10_prefactor": 18.3}, {"step": "Ru(CO)* → Ru* + CO*", "times": "8/13", "rev-vdW-DF2": [1.42, 1.91, -8.1, -4.6, -2.2], "r²SCAN+rVV10": [1.49, 1.99, -9.0, -5.4, -2.8], "optB88-vdW": [1.35, 1.91, -8.1, -4.6, -2.2], "RPBE": [1.37, 2.17, -10.9, -7.0, -4.2], "bonds_at_the_saddle": "Ru–C 3.42 Å", "log10_prefactor": 12.2}, {"step": "Al(CH3)* → Al* + CH3*", "times": "2", "rev-vdW-DF2": [-0.21, 0.18, 10.7, 11.0, 11.3], "r²SCAN+rVV10": [-0.04, 0.4, 8.4, 9.1, 9.6], "optB88-vdW": [-0.28, 0.11, 11.5, 11.7, 11.8], "RPBE": [-0.32, 0.21, 10.4, 10.8, 11.1], "bonds_at_the_saddle": "Al–C 2.97 Å", "log10_prefactor": 12.7}, {"step": "CO* → CO(g)", "times": "8/13", "values": "as above"}, {"step": "CH3* → CH3(g)", "times": "6", "rev-vdW-DF2": [2.35, 2.35, -8.4, -4.3, -1.4], "r²SCAN+rVV10": [2.12, 2.12, -5.9, -2.2, 0.3], "optB88-vdW": [2.38, 2.38, -8.7, -4.5, -1.6], "RPBE": [2.03, 2.03, -5.0, -1.5, 1.0], "log10_prefactor": 16.4}, {"step": "Ru* → Ru(s)", "times": "8/13", "reaction_energy_eV": {"rev-vdW-DF2": -1.54, "r²SCAN+rVV10": -1.83, "optB88-vdW": -1.37, "RPBE": -1.11}}, {"step": "4/13 Ru(s) + Al* → 1/13 Ru4Al13(s)", "times": "2", "reaction_energy_eV": {"rev-vdW-DF2": -1.43, "r²SCAN+rVV10": -1.78, "optB88-vdW": -1.38, "RPBE": -1.39}}]}, {"dose": "H2", "sum": "2/13 Ru4Al13(s) + 5/13 Ru(CO)* → RuAl2(s) + 5/13 CO(g)", "steps": [{"step": "Ru(CO)* → Ru* + CO*", "times": "5/13", "values": "as above"}, {"step": "CO* → CO(g)", "times": "5/13", "values": "as above"}, {"step": "Ru* → Ru(s)", "times": "5/13", "values": "as above"}, {"step": "1/5 Ru4Al13(s) → 4/5 RuAl2(s) + Al*", "times": "5/4", "reaction_energy_eV": {"rev-vdW-DF2": 0.85, "r²SCAN+rVV10": 1.13, "optB88-vdW": 0.81, "RPBE": 0.8}}, {"step": "4/13 Ru(s) + Al* → 1/13 Ru4Al13(s)", "times": "5/4", "values": "as above"}]}]}, "competing_reactions": {"fastest_steps_of_each_reactant_and_ligand": {"Ru(Me-amd)2(CO)2*": [{"step": "Ru(Me-amd)2(CO)2* → Ru(Me-amd)2(CO)* + CO*", "values": "as above"}, {"step": "Ru(Me-amd)2(CO)2* → Ru(Me-amd)(CO)2* + Me-amd*", "rev-vdW-DF2": [-3.64, 1.0, 1.9, 3.8, 5.1], "r²SCAN+rVV10": [-3.81, 1.0, 2.0, 3.8, 5.1], "optB88-vdW": [-3.5, 0.98, 2.2, 4.0, 5.3], "RPBE": [-3.47, 0.79, 4.1, 5.6, 6.7], "bonds_at_the_saddle": "Ru–N 2.28 Å", "log10_prefactor": 12.6}, {"step": "Ru(Me-amd)2(CO)2* → Ru(Me-amd)2(CO)2(g)", "rev-vdW-DF2": [2.19, 2.19, -1.2, 2.9, 5.7], "r²SCAN+rVV10": [2.23, 2.23, -1.6, 2.5, 5.3], "optB88-vdW": [2.43, 2.43, -3.7, 0.8, 3.9], "RPBE": [0.07, 0.07, 13.0, 13.1, 13.1], "log10_prefactor": 22.1}], "Al(CH3)2Cl*": [{"step": "Al(CH3)2Cl* → Al(CH3)2* + Cl*", "values": "as above"}, {"step": "Al(CH3)2Cl* → Al(CH3)Cl* + CH3*", "values": "as above"}, {"step": "Al(CH3)2Cl* → Al(CH3)2Cl(g)", "rev-vdW-DF2": [1.77, 1.77, 0.4, 3.6, 5.7], "r²SCAN+rVV10": [1.95, 1.95, -1.5, 2.0, 4.4], "optB88-vdW": [1.79, 1.79, 0.3, 3.4, 5.6], "RPBE": [0.88, 0.88, 9.9, 11.4, 12.4], "log10_prefactor": 19.2}], "H2*": [{"step": "H2* → H2(g)", "rev-vdW-DF2": [0.05, 0.05, 11.7, 11.7, 11.6], "r²SCAN+rVV10": [0.04, 0.04, 11.8, 11.7, 11.6], "optB88-vdW": [0.06, 0.06, 11.6, 11.6, 11.5], "RPBE": [-0.01, 0.0, 12.3, 12.1, 12.0], "log10_prefactor": 12.1}, {"step": "H2* → 2 H*", "rev-vdW-DF2": [-0.34, 0.86, 1.5, 2.9, 3.9], "r²SCAN+rVV10": [-0.15, 0.84, 1.6, 3.0, 4.0], "optB88-vdW": [-0.44, 0.91, 0.9, 2.4, 3.4], "RPBE": [-0.33, 0.98, 0.2, 1.8, 3.0], "bonds_at_the_saddle": "H–H 1.11 Å", "log10_prefactor": 10.4}], "Me-amd*": [{"step": "Me-amd* → CH3CNCH3* + CH3N*", "values": "as above"}, {"step": "Me-amd* → CH3NC(CH3)NCH2* + H*", "rev-vdW-DF2": [0.43, 1.59, -2.8, -0.2, 1.7], "r²SCAN+rVV10": [0.69, 1.66, -3.6, -0.9, 1.1], "optB88-vdW": [0.34, 1.67, -3.7, -0.9, 1.1], "RPBE": [0.48, 1.75, -4.6, -1.6, 0.5], "bonds_at_the_saddle": "C–H 1.50 Å", "log10_prefactor": 13.8}], "CO*": [{"step": "CO* → CO(g)", "values": "as above"}, {"step": "CO* → C* + O*", "rev-vdW-DF2": [-0.47, 0.68, 4.5, 5.7, 6.5], "r²SCAN+rVV10": [-0.29, 0.87, 2.5, 4.0, 5.1], "optB88-vdW": [-0.59, 0.61, 5.3, 6.3, 7.0], "RPBE": [-0.27, 1.0, 1.1, 2.9, 4.1], "bonds_at_the_saddle": "C–O 2.13 Å", "log10_prefactor": 11.7}], "CH3*": [{"step": "CH3* → CH2* + H*", "rev-vdW-DF2": [0.78, 1.94, -7.1, -3.8, -1.4], "r²SCAN+rVV10": [1.02, 2.0, -7.7, -4.3, -1.8], "optB88-vdW": [0.7, 2.04, -8.2, -4.7, -2.2], "RPBE": [0.83, 2.09, -8.7, -5.1, -2.5], "bonds_at_the_saddle": "C–H 1.45 Å", "log10_prefactor": 13.3}, {"step": "CH3* → CH3(g)", "values": "as above"}]}, "the_precursor_alone": {"about": "One dose and purge of the precursor on the clean face at 400 °C, in rev-vdW-DF2's simulation.", "gases_given_off_less_taken_up_per_nm2": {"CH3CHNCH3(g)": 5.2, "Ru(Me-amd)2(CO)2(g)": -3.2, "CO(g)": 3.2, "NH3(g)": 1.9, "CH2NH(g)": 1.7, "C2H2(g)": 1.5, "C2H4(g)": 1.3}, "left_on_each_nm2": {"Ru(CO)*": 2.9, "N*": 2.0, "CHCN*": 0.87, "Ru(CO)2*": 0.16}, "one_of_its_routes": "Ru(Me-amd)2(CO)2(g) → Ru(CO)* + 8/5 CH3CHNCH3(g) + 2 CH2NH(g) + 1/5 C2H2(g) + 2/5 CHCN* + CO(g)", "steps": [{"step": "Ru(Me-amd)2(CO)2(g) → Ru(Me-amd)2(CO)2*", "values": "as above"}, {"step": "Ru(Me-amd)2(CO)2* → Ru(Me-amd)2(CO)* + CO*", "values": "as above"}, {"step": "Ru(Me-amd)2(CO)* → Ru(Me-amd)(CO)* + Me-amd*", "values": "as above"}, {"step": "Ru(Me-amd)(CO)* → Ru(CO)* + Me-amd*", "values": "as above"}, {"step": "Me-amd* → CH3NC(CH3)NCH2* + H*", "times": "2/5", "values": "as above"}, {"step": "CH3NC(CH3)NCH2* → CH3NC(CH3)NCH* + H*", "times": "2/5", "rev-vdW-DF2": [0.93, 1.47, -0.6, 1.9, 3.6], "r²SCAN+rVV10": [1.0, 1.57, -1.7, 1.0, 2.9], "optB88-vdW": [0.94, 1.47, -0.6, 1.9, 3.6], "RPBE": [1.12, 1.51, -1.1, 1.5, 3.3], "bonds_at_the_saddle": "C–H 1.92 Å", "log10_prefactor": 14.8}, {"step": "Me-amd* → CH3CNCH3* + CH3N*", "times": "8/5", "values": "as above"}, {"step": "CH3NC(CH3)NCH* → CH3NC(CH3)N* + CH*", "times": "2/5", "rev-vdW-DF2": [-0.21, 1.03, 3.1, 5.0, 6.3], "r²SCAN+rVV10": [-0.15, 1.1, 2.4, 4.4, 5.8], "optB88-vdW": [-0.28, 0.97, 3.8, 5.5, 6.7], "RPBE": [-0.37, 0.91, 4.4, 6.0, 7.2], "bonds_at_the_saddle": "C–N 2.25 Å", "log10_prefactor": 14.0}, {"step": "CH3NC(CH3)N* → CH3NC(CH2)N* + H*", "times": "2/5", "rev-vdW-DF2": [-0.1, 1.26, 0.1, 2.2, 3.6], "r²SCAN+rVV10": [0.01, 1.25, 0.2, 2.2, 3.7], "optB88-vdW": [-0.14, 1.34, -0.8, 1.4, 3.0], "RPBE": [0.09, 1.53, -2.8, -0.3, 1.6], "bonds_at_the_saddle": "C–H 1.55 Å", "log10_prefactor": 13.2}, {"step": "CH3NC(CH2)N* → CH2CN* + CH3N*", "times": "2/5", "rev-vdW-DF2": [0.88, 1.36, -0.1, 2.3, 4.1], "r²SCAN+rVV10": [1.0, 1.55, -2.1, 0.7, 2.6], "optB88-vdW": [0.82, 1.26, 1.0, 3.2, 4.8], "RPBE": [0.93, 1.18, 1.8, 3.9, 5.4], "bonds_at_the_saddle": "C–N 2.07 Å", "log10_prefactor": 14.3}, {"step": "CH2CN* → CHCN* + H*", "times": "2/5", "rev-vdW-DF2": [0.45, 1.5, -0.4, 2.2, 4.0], "r²SCAN+rVV10": [0.63, 1.51, -0.5, 2.1, 3.9], "optB88-vdW": [0.34, 1.52, -0.6, 2.0, 3.8], "RPBE": [0.16, 1.3, 1.8, 4.0, 5.5], "bonds_at_the_saddle": "C–H 1.53 Å", "log10_prefactor": 15.4}, {"step": "CO* → CO(g)", "values": "as above"}, {"step": "2 CH* → C2H2*", "times": "1/5", "rev-vdW-DF2": [-0.87, 0.91, 2.8, 4.5, 5.7], "r²SCAN+rVV10": [-0.76, 0.92, 2.6, 4.4, 5.6], "optB88-vdW": [-1.01, 0.93, 2.5, 4.3, 5.5], "RPBE": [-1.04, 1.05, 1.2, 3.2, 4.6], "bonds_at_the_saddle": "C–C 2.32 Å", "log10_prefactor": 12.5}, {"step": "C2H2* → C2H2(g)", "times": "1/5", "rev-vdW-DF2": [1.75, 1.75, -1.6, 1.5, 3.7], "r²SCAN+rVV10": [1.64, 1.64, -0.4, 2.5, 4.6], "optB88-vdW": [1.84, 1.84, -2.5, 0.8, 3.1], "RPBE": [1.39, 1.39, 2.2, 4.7, 6.4], "log10_prefactor": 17.0}, {"step": "CH3CNCH3* + H* → CH3CHNCH3*", "times": "8/5", "values": "as above"}, {"step": "CH3CHNCH3* → CH3CHNCH3(g)", "times": "8/5", "values": "as above"}, {"step": "CH3N* + H* → CH3NH*", "times": "2", "values": "as above"}, {"step": "CH3NH* → CH2NH* + H*", "times": "2", "values": "as above"}, {"step": "CH2NH* → CH2NH(g)", "times": "2", "values": "as above"}]}, "by_thermodynamics": {"about": "Each reactant's most favourable overall reaction by itself or with the film, whatever its rate, among the calculated solids and this network's gases, by rev-vdW-DF2's free energy at 300 °C.", "Ru(Me-amd)2(CO)2": {"reaction": "16/3 RuAl(s) + Ru(Me-amd)2(CO)2(g) → 2/3 Al2O3(s) + 4 AlN(s) + 19/3 Ru(s) + 11/2 C(s) + 9/2 CH4(g)", "electronic energy, and free energy at 200, 300 and 400 °C with each gas at 1 bar, in eV": {"rev-vdW-DF2": [-15.93, -17.2, -17.38, -17.55], "r²SCAN+rVV10": [-16.79, -18.06, -18.25, -18.41], "optB88-vdW": [-17.0, -18.27, -18.45, -18.62], "RPBE": [-12.39, -13.67, -13.85, -14.01]}, "agreement": "The functionals agree on the sign at 300 °C, where they differ by up to 4.60 eV, or 27% of its mean size."}, "Al(CH3)2Cl": {"reaction": "4/3 RuAl(s) + Al(CH3)2Cl(g) → 2/3 Ru2Al3(s) + 1/3 AlCl3(s) + 1/2 C(s) + 3/2 CH4(g)", "electronic energy, and free energy at 200, 300 and 400 °C with each gas at 1 bar, in eV": {"rev-vdW-DF2": [-1.63, -1.45, -1.41, -1.38], "r²SCAN+rVV10": [-1.81, -1.62, -1.59, -1.55], "optB88-vdW": [-1.58, -1.39, -1.36, -1.32], "RPBE": [-1.16, -0.98, -0.95, -0.91]}, "agreement": "The functionals agree on the sign at 300 °C, where they differ by up to 0.64 eV, or 48% of its mean size."}, "H2": "none"}, "decomposition_in_the_gas": {"method": "Single points in Gaussian bases in our DFT code, on PBE0-D3(BJ) structures, for the single steps that a search with the learned potential OrbMol-v2 found likeliest. Saddles have transition-state theory's rates, and bonds that break without one a ceiling, from rejoining at every collision. The rates are for 10 Pa of the vapour in 100 Pa of N2, and are forward ones alone, so less is lost where the products rejoin. Surfaces, chains and routes of several steps aren't counted, and can be far faster. Against 5 measured rates of silanes' and aluminium alkyls' eliminations at high pressure, the rates were off by a mean factor of 18.1 in ωB97M-V, 19.8 in PBE0-D3(BJ) and 86.0 in r²SCAN-D4. As free-energy barriers, in ωB97M-V, 8 differences between them of over 0.2 eV (0.68 on average) were 29% off, and 100% had the right sign. So ωB97M-V missed our pass mark (tenfold, with differences under 50% off and 85% right in sign). No transition metal's rate was checked, nor the slowing at low pressure. These rates aren't in the simulation.", "Ru(Me-amd)2(CO)2": {"fastest_at_400_°C": "Ru(Me-amd)2(CO)2 → Ru(Me-amd)2(CO) + CO", "log10 of a ceiling on the calculated channels' forward rate per second at 200, 300 and 400 °C": {"ωB97M-V": [0.5, 3.6, 5.7], "PBE0-D3(BJ)": [-1.7, 1.6, 4.0], "r²SCAN-D4": [-1.7, 2.1, 3.8], "ωB97M(2)": [-1.5, 2.0, 4.4], "CCSD(T)": [-0.5, 2.7, 5.0]}}, "Al(CH3)2Cl": {"fastest_at_400_°C": "Al(CH3)2Cl → Al(CH3)Cl + CH3", "doubts": ["Some of these results are doubtful; see the notes after them."], "log10 of a ceiling on the calculated channels' forward rate per second at 200, 300 and 400 °C": {"ωB97M-V": [-21.8, -14.8, -9.9], "PBE0-D3(BJ)": [-19.4, -12.7, -8.2], "r²SCAN-D4": [-18.0, -11.5, -7.2], "ωB97M(2)": [-21.3, -14.4, -9.6], "CCSD(T)": [-20.6, -13.8, -9.1]}, "notes_on_the_results": {"doubts": ["The splitting of Al2(CH3)4Cl2 isn't counted as decomposition. In ωB97M-V, 0.942% of the formula units in 10 Pa are single Al(CH3)2Cl at 100 °C, and 100% at 400 °C. The total lacks their reactions with each other, and the oligomers' own channels."]}}, "H2": {"fastest_at_400_°C": "H2 → 2 H", "log10 of a ceiling on the calculated channels' forward rate per second at 200, 300 and 400 °C": {"ωB97M-V": [-39.8, -31.6, -25.8], "PBE0-D3(BJ)": [-38.0, -30.1, -24.5], "r²SCAN-D4": [-39.4, -31.3, -25.6], "ωB97M(2)": [-39.8, -31.6, -25.8], "CCSD(T)": [-40.2, -31.9, -26.1]}}}}, "simulated_growth": {"about": "Simulated every 25 °C. Growth is the metal's atoms a nm² in the last cycle, and counts from 0.15. It's unlimited, as in chemical vapour deposition, if it's over 30 or if a dose of the precursor by itself still deposits over a quarter as much after 200 to 1,900 s of it, on the shared steps, which lack any traps or routes that this cycle's add. That deposit may then still be changing, by tenfold or more. What one reactant deposits otherwise is named at about that share, and etching is a net loss of the metal. Such rates assume an endless supply of gas. Self-limited growth needn't be saturated, since the cycle may clear the residues that stop a reactant by itself. A window is where growth is self-limited, the metal's share of the deposit is within 9 at.% of the film's, the precursor doesn't go on depositing with its residues, and no foreign solid is named. One is named only if it's favoured at the end of every dose (in unlimited growth, of the precursor's), among the elements and the incomplete set of compounds, nearly all binary, that were calculated. The face also has to hold over one atom a nm² of each of its foreign elements, even if only in whole ligands, so a solid may be favoured within a window too. Of several, the one that gains most for each of its atoms is named, though another may be more stable. Wherever growth passed those tests as self-limited, up to five cycles were also run with the precursor's dose 100 times as long, and likewise with that of any co-reactant with Al or Zn. The precursor's part of a deposit is its metal, and that co-reactant's is all the rest. Unless that part was then under 4.5 atoms a nm², or under 7.5 times the usual growth, whole runs followed with the dose 10 and 100 times as long, and one that swings gives its mean. A rise from one length to the next is steep if each usual dose's length adds over 0.15 atoms a nm², and over a quarter of the usual growth. Growth doesn't count as self-limited where that part passes 45 atoms a nm² (80 for the precursor on a metal, with a co-reactant of Si or B, or with one of Al or Zn where the precursor alone deposits under 0.15) with or after a steep rise, even if it then levels off. Where the hundredfold dose gave under 45, but over 13.5 and over 22.5 times the usual growth, a dose 1,000 times as long was run too, which counts only if its own rise is steep. All those runs start from the clean face, which a longer dose can poison sooner, so a rise can be missed. The amounts are given up to 400 °C, and not for the further runs. All four functionals put every checked deposition from a halide, a carbonyl or RuO4 too far uphill, by about half of its enthalpy's mean size, so a lack of growth, or etching, may be false even where they agree.", "doubt": "Its outcome depends on steps whose tops weren't found. Any metal from the precursor by itself grows at this compound face's rates, though it would soon cover the face, so such growth may be false. As the precursor lands, a ligand already lets go of much of its hold on the metal, so its binding includes that, and its first barriers aren't those of the whole molecule. Whether a search finds such a form is partly chance, and can make similar precursors' binding differ by over 2 eV. The precursor's carbon has no sink in the model's main runs, so any that stays shuts the face, and limits the growth by assumption. A lack of deposition by the precursor alone, or a window's upper end, is therefore no sign that it's stable. In the other limit, if its carbon can also become graphite with no barrier, which may be too easy, the precursor alone first goes on depositing at 400 °C in rev-vdW-DF2. Only bare C atoms and chains become graphite, so any other fragments can jam the face, and delay that by over 100 K.", "rev-vdW-DF2": {"outcomes": {"50 to 250 °C": "no growth of RuAl, with solid C favoured", "275 to 300 °C": "no growth of RuAl, with solid AlN favoured", "325 to 350 °C": "no growth of RuAl, with solid C favoured", "375 to 400 °C": "self-limited growth, off the film's composition, with solid C favoured", "425 to 450 °C": "unlimited growth, off the film's composition, with solid AlN favoured", "475 °C": "unlimited growth, off the film's composition, with solid AlN favoured; the co-reactant by itself, from the clean face, goes on depositing its own metal", "500 °C": "unlimited growth, off the film's composition, with solid AlN favoured; a dose converts or removes nearly all of the main solid within reach, so the amounts may depend on that assumed depth; the co-reactant by itself, from the clean face, goes on depositing its own metal", "525 °C": "unlimited growth, off the film's composition, with solid C favoured; the co-reactant by itself, from the clean face, goes on depositing its own metal", "550 to 650 °C": "unlimited growth, off the film's composition, with solid C favoured"}, "°C": [100, 150, 200, 250, 300, 350, 400], "Ru in a cycle": [0, 0, 0, 0, 0, 0.075, 0.79], "Al in a cycle": [0, 0, 0.017, 0, 0.0074, 0.17, 1.9], "Ru from the precursor alone, with no sink for its carbon": [0, 0, 0, 0, 0, 0.011, 0.17], "Ru from the precursor alone, if its residues can form solids, and its carbon graphite, with no barrier": [0, 0, 0, 0, 0, 0.012, 0.17], "still_changing_in_the_last_cycle": "225 °C", "C left in broken ligands by its first dose": [0, 0.0072, 0.11, 1.6, 3.5, 2.2, 1.8], "at_350_°C_where_the_cycles_give_no_growth": {"left_on_each_nm2": {"Ru(CO)*": 4.3, "Cl*": 2.2, "Al*": 0.7, "Ru(CO)2*": 0.37}, "most_limiting_step": "Ru(CO)* → Ru* + CO*, in the dose and purge of Al(CH3)2Cl. Its barrier on the bare face is 1.91 eV. Made ten times faster both ways, it raises the growth a few cycles later from 0.075 to 0.5, the most of 54 tried that pile up no residue. Over the last 20 of 200 more cycles the mean growth is 0.25 with that haste, and 0.073 without. It makes a bare adatom, which real growth may not need."}}, "r²SCAN+rVV10": {"outcomes": {"50 to 250 °C": "no growth of RuAl, with solid C favoured", "275 °C": "no growth of RuAl, with solid AlN favoured; the co-reactant by itself, from the clean face, goes on depositing its own metal", "300 °C": "the cycles deposit an excess of the co-reactant's metal, with solid C favoured; the co-reactant by itself, from the clean face, goes on depositing its own metal", "325 to 375 °C": "the cycles deposit an excess of the co-reactant's metal, with solid Al2O3 favoured; the co-reactant by itself, from the clean face, goes on depositing its own metal", "400 °C": "the cycles deposit an excess of the co-reactant's metal, off the film's composition, with solid Al2O3 favoured; the co-reactant by itself, from the clean face, goes on depositing its own metal", "425 °C": "the cycles deposit an excess of the co-reactant's metal, off the film's composition, with solid C favoured; the co-reactant by itself, from the clean face, goes on depositing its own metal", "450 °C": "the cycles deposit an excess of the co-reactant's metal, off the film's composition, with solid Al2O3 favoured; the co-reactant by itself, from the clean face, goes on depositing its own metal", "475 to 525 °C": "unlimited growth, off the film's composition, with solid AlN favoured; the co-reactant by itself, from the clean face, goes on depositing its own metal", "550 °C": "unlimited growth, off the film's composition, with solid AlN favoured; a dose converts or removes nearly all of the main solid within reach, so the amounts may depend on that assumed depth; the co-reactant by itself, from the clean face, goes on depositing its own metal", "575 °C": "unlimited growth, off the film's composition, with solid AlN favoured; the co-reactant by itself, from the clean face, goes on depositing its own metal", "600 to 650 °C": "unlimited growth, off the film's composition, with solid C favoured; the co-reactant by itself, from the clean face, goes on depositing its own metal"}, "°C": [100, 150, 200, 250, 300, 350, 400], "Ru in a cycle": [0, 0, 0, 0, 0, 0.019, 0.25], "Al in a cycle": [0, 0, 0.028, 0.027, 1.1, 14, 97], "Ru from the precursor alone, with no sink for its carbon": [0, 0, 0, 0, 0, 0, 0.039], "Ru from the precursor alone, if its residues can form solids, and its carbon graphite, with no barrier": [0, 0, 0, 0, 0, 0, 0.045], "atoms from Al(CH3)2Cl alone, in one dose after a long exposure of the clean face": [0, 0, 0.0052, 0.052, 1.2, 14, 97], "still_changing_in_the_last_cycle": "200 to 225 °C", "C left in broken ligands by its first dose": [0, 0, 0.011, 0.24, 2.1, 3.9, 3.2], "at_275_°C_where_the_cycles_give_no_growth": {"left_on_each_nm2": {"Al*": 5.6, "Ru(CO)*": 4.2, "Cl*": 1.6, "CHCN*": 0.54}, "most_limiting_step": "The face is still slowly filling with O, of which the doses remove less than they bring."}}, "optB88-vdW": {"outcomes": {"50 to 225 °C": "no growth of RuAl, with solid C favoured", "250 to 350 °C": "no growth of RuAl, with solid AlN favoured", "375 to 400 °C": "self-limited growth, off the film's composition, with solid AlN favoured", "425 to 475 °C": "unlimited growth, off the film's composition, with solid C favoured", "500 °C": "unlimited growth, off the film's composition, with solid C favoured; a dose converts or removes nearly all of the main solid within reach, so the amounts may depend on that assumed depth", "525 to 650 °C": "unlimited growth, off the film's composition, with solid C favoured"}, "°C": [100, 150, 200, 250, 300, 350, 400], "Ru in a cycle": [0, 0, 0, 0, 0, 0.054, 0.61], "Al in a cycle": [0, 0, 0.011, 0, 0.0052, 0.11, 1.2], "Ru from the precursor alone, with no sink for its carbon": [0, 0, 0, 0, 0, 0.0088, 0.13], "Ru from the precursor alone, if its residues can form solids, and its carbon graphite, with no barrier": [0, 0, 0, 0, 0, 0.0097, 0.13], "still_changing_in_the_last_cycle": "225 °C", "C left in broken ligands by its first dose": [0.014, 0.027, 0.099, 0.97, 2.7, 1.1, 0.54], "at_350_°C_where_the_cycles_give_no_growth": {"left_on_each_nm2": {"Ru(CO)*": 3.1, "Cl*": 2.4, "Ru(CO)2*": 0.96, "N*": 0.76}, "most_limiting_step": "Ru(CO)* → Ru* + CO*, in the dose and purge of Al(CH3)2Cl. Its barrier on the bare face is 1.91 eV. Made ten times faster both ways, it raises the growth a few cycles later from 0.054 to 0.32, the most of 45 tried that pile up no residue. Over the last 20 of 200 more cycles the mean growth is 0.12 with that haste, and 0.054 without. It makes a bare adatom, which real growth may not need."}}, "RPBE": {"outcomes": {"50 to 75 °C": "no growth of RuAl", "100 to 250 °C": "no growth of RuAl, with solid C favoured", "275 °C": "no growth of RuAl; the co-reactant by itself, from the clean face, goes on depositing its own metal", "300 to 525 °C": "the cycles deposit an excess of the co-reactant's metal; the co-reactant by itself, from the clean face, goes on depositing its own metal", "550 °C": "the cycles deposit an excess of the co-reactant's metal", "575 to 650 °C": "no growth of RuAl"}, "°C": [100, 150, 200, 250, 300, 350, 400], "Ru in a cycle": [0, 0, 0, 0, 0, 0, 0], "Al in a cycle": [0, 0.0068, 0.015, 0.16, 2.5, 22, 96], "Ru from the precursor alone, with no sink for its carbon": [0, 0, 0, 0, 0, 0, 0], "Ru from the precursor alone, if its residues can form solids, and its carbon graphite, with no barrier": [0, 0, 0, 0, 0, 0, 0], "atoms from Al(CH3)2Cl alone, in one dose after a long exposure of the clean face": [0, 0, 0.015, 0.14, 2.3, 22, 96], "still_changing_in_the_last_cycle": "175 and 225 to 250 °C", "C left in broken ligands by its first dose": [0, 0, 0, 0, 0, 0, 0], "at_275_°C_where_the_cycles_give_no_growth": {"left_on_each_nm2": {"Al*": 5.8, "CH3*": 0.95}}}, "rev-vdW-DF2, if every adsorbate crowds every other": {"50 to 225 °C": "no growth of RuAl, with solid C favoured", "250 to 325 °C": "no growth of RuAl, with solid AlN favoured", "350 °C": "no growth of RuAl, with solid AlN favoured; the co-reactant by itself, from the clean face, goes on depositing its own metal", "375 to 450 °C": "unlimited growth, off the film's composition, with solid AlN favoured; the co-reactant by itself, from the clean face, goes on depositing its own metal", "475 °C": "the cycles deposit an excess of the co-reactant's metal, with solid C favoured; the co-reactant by itself, from the clean face, goes on depositing its own metal", "500 °C": "unlimited growth, off the film's composition, with solid AlN favoured; the co-reactant by itself, from the clean face, goes on depositing its own metal", "525 to 550 °C": "unlimited growth, off the film's composition, with solid C favoured; the co-reactant by itself, from the clean face, goes on depositing its own metal", "575 to 650 °C": "unlimited growth, off the film's composition, with solid C favoured"}, "rev-vdW-DF2, if a metal atom can join or leave the film with one halogen, as at a kink": {"50 to 250 °C": "no growth of RuAl, with solid C favoured", "275 to 300 °C": "no growth of RuAl, with solid AlN favoured", "325 to 350 °C": "no growth of RuAl, with solid C favoured", "375 to 400 °C": "self-limited growth, off the film's composition, with solid C favoured", "425 to 450 °C": "unlimited growth, off the film's composition, with solid AlN favoured", "475 °C": "unlimited growth, off the film's composition, with solid AlN favoured; the co-reactant by itself, from the clean face, goes on depositing its own metal", "500 °C": "unlimited growth, off the film's composition, with solid AlN favoured; a dose converts or removes nearly all of the main solid within reach, so the amounts may depend on that assumed depth; the co-reactant by itself, from the clean face, goes on depositing its own metal", "525 °C": "unlimited growth, off the film's composition, with solid C favoured; the co-reactant by itself, from the clean face, goes on depositing its own metal", "550 to 650 °C": "unlimited growth, off the film's composition, with solid C favoured"}}, "one_simulated_cycle": {"about": "Cycle 91 of rev-vdW-DF2's simulation at 400 °C, on each nm². Only the largest amounts are given.", "doses": [{"dose": "Ru(Me-amd)2(CO)2", "gases_given_off_less_taken_up": {"CH3CHNCH3(g)": 1.4, "CO(g)": 0.92, "Ru(Me-amd)2(CO)2(g)": -0.79, "C2H2(g)": 0.48, "CH2NH(g)": 0.41, "NH3(g)": 0.39, "HCN(g)": 0.29}, "left_after_its_purge": {"Ru(CO)*": 3.7, "N*": 1.1, "Cl*": 0.92, "Al*": 0.78, "Ru(CO)2*": 0.41, "CHCN*": 0.27}, "change_in_solids": {"RuAl2(s)": 0.27, "Ru4Al13(s)": -0.027}}, {"dose": "Al(CH3)2Cl", "gases_given_off_less_taken_up": {"Al(CH3)2Cl(g)": -38000, "Al(CH3)Cl2(g)": 19000, "Al(CH3)3(g)": 19000, "CH3(g)": 45, "AlCl(g)": 19, "[Al(CH3)2Cl]2(g)": -11, "AlH(CH3)2(g)": 1.5}, "left_after_its_purge": {"Ru(CO)*": 3.4, "Cl*": 1.4, "Al*": 1.3, "N*": 0.9, "Ru(CO)2*": 0.4, "C2*": 0.25}, "change_in_solids": {"RuAl2(s)": -0.51, "Ru4Al13(s)": 0.2, "RuAl6(s)": 0.038}}, {"dose": "H2", "gases_given_off_less_taken_up": {"H2(g)": -0.68, "AlCl(g)": 0.41, "CO(g)": 0.32, "C2H2(g)": 0.27, "NH3(g)": 0.25, "HCN(g)": 0.11, "N2(g)": 0.03}, "left_after_its_purge": {"Ru(CO)*": 3.1, "Al*": 0.98, "Cl*": 0.95, "N*": 0.57, "Ru(CO)2*": 0.38, "CHCN*": 0.17}, "change_in_solids": {"RuAl2(s)": 0.83, "Ru4Al13(s)": -0.13, "RuAl6(s)": -0.023}}]}, "simulated_window_up_to_400_°C": {"rev-vdW-DF2": "none", "r²SCAN+rVV10": "none", "optB88-vdW": "none", "RPBE": "none", "agreement": "No functional has one.", "rev-vdW-DF2, if every adsorbate crowds every other": "none", "rev-vdW-DF2, if the steps whose tops weren't found have no barrier": "none", "rev-vdW-DF2, if a metal atom can join or leave the film with one halogen, as at a kink": "none", "self-limited growth, without the window's other conditions": {"rev-vdW-DF2": "375 to 400 °C", "r²SCAN+rVV10": "none", "optB88-vdW": "375 to 400 °C", "RPBE": "none"}}}